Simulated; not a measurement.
{"property": "XPS core-level shifts at a defect", "host": "bulk 2H-WSe₂", "formula": "WSe2", "space_group": "P6_3/mmc", "defect": "N on a site of Se next to Re on a site of W", "symbol": "N_Se–Re_W(0)", "charge": 0, "series": ["Core-level shifts of N in bulk 2H-WSe₂", "Core-level shifts of Re in bulk 2H-WSe₂", "Core-level shifts of the host's atoms around a guest on a site of Se next to Re on a site of W in bulk 2H-WSe₂"], "method": "Every value is calculated by DFT, and not measured, in the plane-wave PAW program VASP 6.6.1. The cell has 120 sites, on the measured lattice (Schutte et al., Journal of Solid State Chemistry, 1987, doi:10.1016/0022-4596(87)90057-0), with one mean-value k-point, a cutoff of 410 eV and the PAW files N, Re_pv, Se_GW and W_sv. The start is the lowest state of this charge in an earlier search of many sites, shapes and spins, in r²SCAN and HSE06. Its relaxation is in the meta-GGA r²SCAN, as a closed shell. That state's bonds, charges and core levels are used to choose at most three atoms, within 5.5 Å of the defect. On that structure, r²SCAN, the screened hybrid HSE06 and the GGA PBEsol give each one's binding energy as the difference of two total energies (ΔSCF), without and with a whole core hole. Its electron leaves the cell, the valence electrons relax, and the atoms and the other core electrons are held. The hole has no spin, and there is no spin–orbit coupling. Such an energy holds a constant of the PAW file, so only its shift is given, from a reference in the same supercell. Our own code aligns each cell with the perfect one by its far atoms' core levels, and takes out the potential of a charged defect's images, as Kumagai and Oba's point charges (Phys. Rev. B 89, 195205) in the crystal's calculated static permittivity. Bader charges are from critic2, with the smooth valence density summed in the whole density's basins, so they can differ from all-electron ones. The warm-ups start from neutral atoms' density, which in a charged cell draws a harmless warning from VASP's mixer (BRMIX).", "definitions": "A positive shift is to a higher binding energy. It's that between two peaks of one sample, with one Fermi level, in the limit of few defects. A defect that moves the Fermi level also moves all the peaks together, which isn't counted. A charged defect's own potential is counted, with no screening by free carriers or by a nearby defect of the other sign. The initial-state part is from the Kohn–Sham core level in the ground state, and the screening part is the rest, which is negative where the electrons screen the hole better than at the reference. The final state is the one that an SCF with a closed shell reached, and there are no satellites, widths or intensities. Few atoms lie beside a dilute defect, so a shift doesn't show that its peak could be seen. A small v is a vacancy.", "lab_check": "This method missed its lab check, whose mark was a mean miss of 25%. On 36 shifts of a host's atom with one or two known bonds changed, r²SCAN's mean miss was 0.63 eV, or 56% of the measured shifts' mean size (59% in HSE06 and 52% in PBEsol). Of the 34 that were measured at 0.3 eV or more, it gave 33 the right sign and 1 almost no shift, but it gave the smaller shift of Si–H in silicon the wrong sign. All are lines of O, C, Si, Ge or As, so no metal's line was checked, and none was measured at a lone defect in a bulk crystal. They are of the same bond at a surface, at an interface or in a film, where its strain, screening and charge differ. Our shift was too large in 13 of the 14 where our defect was charged (mostly O–H), and too small in 15 of the 22 where it was neutral. On 6 shifts between two forms of a guest, mostly in heavily doped or implanted samples, r²SCAN's mean miss was 2.55 eV (89%), with every sign right. Most of that miss is from two shifts in SiO₂ between forms of opposite charge, which it made about 2.5 times too large.", "known_error": "In our tests in r²SCAN, a cell about twice as large moved 35 shifts at 16 charged defects by a mean 0.02 eV (1.5% of their mean size) and at most 0.08, and 12 shifts at 6 neutral ones by a mean 0.04 eV (6%) and at most 0.15, at a deep defect in silicon. A cutoff of 600 eV with harder PAW files for the light elements moved 20 shifts by a mean 0.01 eV (0.7%). Like atoms' core levels in the perfect cells differ by up to 0.04 eV, and mostly by under 0.01, so a shift of under 0.1 eV means little. Searching 61 defects again, with three times the random moves, found a lower state at 7 of their 183 stable charges (4%).", "notes": ["Re's PAW file holds its 5s shell frozen. It wasn't tested, but in our tests on gas molecules such files made Hf's, Ta's and Pt's 4f shifts 20, 16 and 3% larger than all-electron ΔSCF's in PySCF."], "lines": [{"line": "N 1s", "atom": "N1", "which": "the defect's own N", "neighbours_in_r²SCAN": "2 W at 2.02 Å and 1 Re at 2.03 Å", "Bader_charge_in_r²SCAN_e": -1.18, "against": "the line of N_Se(-1) in the same crystal", "shift_eV": {"r²SCAN": 0.58, "HSE06": 0.59, "PBEsol": 0.57}, "agreement_between_methods": "The three methods agree on the sign. They span 0.02 eV, or 3% of their mean size.", "parts_in_r²SCAN_eV": {"initial_state": 0.63, "screening": -0.05}, "alignment_and_images_included_in_r²SCAN_eV": 0.22, "reference_sites_in_r²SCAN": [{"neighbours": "3 W at 2.02 Å", "Bader_charge_e": -1.25}]}, {"line": "Re 4f", "atom": "Re2", "which": "the defect's own Re", "neighbours_in_r²SCAN": "1 N at 2.03 Å and 5 Se at 2.51 to 2.53 Å", "Bader_charge_in_r²SCAN_e": 0.83, "against": "the line of Re_W(+1) in the same crystal", "shift_eV": {"r²SCAN": -0.24, "HSE06": -0.23, "PBEsol": -0.23}, "agreement_between_methods": "The three methods agree on the sign. They span 0.01 eV, or 4% of their mean size.", "parts_in_r²SCAN_eV": {"initial_state": -0.26, "screening": 0.02}, "alignment_and_images_included_in_r²SCAN_eV": -0.3, "reference_sites_in_r²SCAN": [{"neighbours": "6 Se at 2.51 Å", "Bader_charge_e": 0.6}]}, {"line": "W 4f", "atom": "W3", "which": "the W whose bonds the defect changes most, or one of several such, which is on or near a site of its own, 2.0 Å from the nearest part of the defect", "neighbours_in_r²SCAN": "1 N at 2.02 Å and 5 Se at 2.54 to 2.55 Å", "Bader_charge_in_r²SCAN_e": 1.34, "against": "the line of W in the perfect crystal", "shift_eV": {"r²SCAN": 0.18, "HSE06": 0.19, "PBEsol": 0.16}, "agreement_between_methods": "The three methods agree on the sign. They span 0.03 eV, or 17% of their mean size.", "parts_in_r²SCAN_eV": {"initial_state": 0.14, "screening": 0.04}, "alignment_and_images_included_in_r²SCAN_eV": -0.08, "reference_sites_in_r²SCAN": [{"neighbours": "6 Se at 2.52 to 2.53 Å", "Bader_charge_e": 1.1}]}], "structure_in_r²SCAN": {"shape": "One N lies 0.69 Å from a 3-fold site of Se, with 2 W at 2.02 Å and 1 Re at 2.03 Å. One Re lies on a 6-fold site of W, with 1 N at 2.03 Å, 5 Se at 2.51 to 2.53 Å and 2 W at 3.03 Å. Those two atoms are 2.03 Å apart.", "largest_force_eV_per_Å": 0.02, "triplet_above_the_closed_shell_at_this_structure_and_k_point_eV": 1.19, "nearest_and_most_shifted_atoms": {"columns": "atom, x, y and z (Å from the defect's middle), Bader charge (e), and initial-state shift (eV; N 1s, Re 4f, Se 3d and W 4f) from its own site in the perfect crystal, or for one of the defect's own atoms from its reference", "rows": ["N1 0.758 0.438 -0.518 -1.18 +0.63", "Re2 -0.758 -0.437 0.519 +0.83 -0.26", "W3 2.268 -0.438 0.495 +1.34 +0.14", "W4 0.754 2.183 0.495 +1.34 +0.14", "Se5 -0.876 -2.373 2.116 -0.47 +0.25", "Se6 -2.493 0.429 2.117 -0.47 +0.25", "Se7 0.752 0.435 2.331 -0.45 +0.15", "Se8 -2.417 0.427 -1.181 -0.47 +0.17", "Se9 -0.838 -2.308 -1.180 -0.47 +0.17", "Se10 3.958 0.427 -1.201 -0.56 -0.10", "Se11 2.347 3.215 -1.202 -0.56 -0.10", "W12 0.766 -3.339 0.460 +1.12 +0.12", "W13 -2.510 2.333 0.459 +1.12 +0.12", "Se14 2.376 -2.335 -1.204 -0.55 -0.08", "Se15 -0.836 3.226 -1.202 -0.55 -0.07", "W16 -2.509 -3.329 0.449 +1.11 +0.10"]}, "references": {"N_Se(-1)": "One N lies 0.70 Å from a 3-fold site of Se, with 3 W at 2.02 Å.", "Re_W(+1)": "One Re lies on a 6-fold site of W, with 6 Se at 2.51 Å."}, "primitive_cell_Å": ["3.2820 0.0000 0.0000", "-1.6410 2.8423 0.0000", "0.0000 0.0000 12.9600"], "supercell_matrix": [[0, -4, 0], [1, 0, 1], [-5, -3, 0]], "nearest_image_Å": 13.1}, "run_times": ["r²SCAN relaxation in VASP, with core levels and a triplet's single point, 3 runs (120 atoms): 631 to 1,029 s each on 16 vCPUs (AMD EPYC).", "r²SCAN relaxation of the perfect cell in VASP, with core levels (120 atoms): 370 s on 16 vCPUs (AMD EPYC).", "r²SCAN single point in VASP, and its Bader charges in critic2, 4 runs (120 atoms): 210 to 338 s each on 16 vCPUs (AMD EPYC).", "r²SCAN single points without a core hole and with each, in VASP, from a semilocal warm-up, 5 runs (120 atoms): 306 to 2,469 s each on 16 vCPUs (AMD EPYC).", "HSE06 single point without a core hole, in VASP, from a semilocal warm-up, 4 runs (120 atoms): 1,573 to 1,777 s each on 16 vCPUs (AMD EPYC).", "HSE06 single point with a core hole, in VASP, from a semilocal warm-up, 7 runs (120 atoms): 1,050 to 2,021 s each on 16 vCPUs (AMD EPYC, Intel Xeon).", "PBEsol single points without a core hole and with each, in VASP, from a semilocal warm-up, 5 runs (120 atoms): 191 to 875 s each on 16 vCPUs (AMD EPYC, Intel Xeon).", "PBEsol single point without a core hole, in VASP, from a semilocal warm-up (120 atoms): 175 s on 16 vCPUs (AMD EPYC)."]}